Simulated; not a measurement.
{"formula": "Mn2InCr3Se8", "space_group": "R-3m", "property": "infrared spectrum", "method": {"name": "r²SCAN, from the harmonic vibrations at Γ and the Born charges, with those charges from Berry phases, and with the electronic permittivity in HSE06", "program": "dft", "known_error": "In our tests of r²SCAN on 200 measured infrared and Raman lines of 41 crystals, half of the frequencies were within 1.6% and nine in ten within 7%, soft ones worst, but no intensity was compared with a measurement; none of those tests was on a magnet."}, "notes": ["By symmetry, the optical modes are 4A1g + 5Eg, seen in Raman spectra alone; 6A2u + 8Eu, seen in infrared spectra alone; and 2A1u + A2g, seen in neither.", "Only a few kinds of bond are examined in naming a mode's motion, so it may also stretch others.", "The lines are at their harmonic, transverse frequencies. Stability away from Γ wasn't calculated. Intensities are areas, averaged over directions and for a mole of the formula as it's written. A relative one has the largest as 100, and is null where symmetry forbids the line. Brackets give the direction of the field that is absorbed. Only the main shares of the kinetic energy are given.", "The remaining notes are on the crystal's structure and ground state.", "r²SCAN can choose the wrong magnetic order, or give one to a crystal that really has none."], "caution": "The crystal's structure or ground state is in some doubt; see the notes after the results.", "values": {"infrared_active_lines": 14, "strongest_line_cm-1": 251, "its_intensity_km_per_mol": 1203, "total_intensity_km_per_mol": 2429, "highest_polar_longitudinal_frequency_cm-1": 281, "lines": [{"frequency_cm-1": 66, "symmetry": "Eu (⊥ c)", "relative_intensity": 4, "raman_active": false, "kinetic_energy": "In 47%, Se 42%"}, {"frequency_cm-1": 77, "symmetry": "A2u (∥ c)", "relative_intensity": 0, "raman_active": false, "kinetic_energy": "Se 40%, In 31%, Mn 25%"}, {"frequency_cm-1": 89, "symmetry": "A1u", "relative_intensity": null, "raman_active": false, "kinetic_energy": "Se 75%, Cr 25%"}, {"frequency_cm-1": 93, "symmetry": "Eu (⊥ c)", "relative_intensity": 2, "raman_active": false, "kinetic_energy": "Se 59%, Mn 26%, Cr 15%"}, {"frequency_cm-1": 105, "symmetry": "A1g", "relative_intensity": null, "raman_active": true, "kinetic_energy": "Se 53%, Mn 47%"}, {"frequency_cm-1": 109, "symmetry": "Eg", "relative_intensity": null, "raman_active": true, "kinetic_energy": "Se 54%, Mn 46%"}, {"frequency_cm-1": 127, "symmetry": "Eu (⊥ c)", "relative_intensity": 1, "raman_active": false, "kinetic_energy": "Se 65%, Cr 21%"}, {"frequency_cm-1": 127, "symmetry": "Eg", "relative_intensity": null, "raman_active": true, "kinetic_energy": "Se 100%"}, {"frequency_cm-1": 136, "symmetry": "A2g", "relative_intensity": null, "raman_active": false, "kinetic_energy": "Se 100%"}, {"frequency_cm-1": 138, "symmetry": "Eg", "relative_intensity": null, "raman_active": true, "kinetic_energy": "Se 100%"}, {"frequency_cm-1": 165, "symmetry": "Eg", "relative_intensity": null, "raman_active": true, "kinetic_energy": "Se 94%"}, {"frequency_cm-1": 171, "symmetry": "A1g", "relative_intensity": null, "raman_active": true, "kinetic_energy": "Se 94%"}, {"frequency_cm-1": 176, "symmetry": "A2u (∥ c)", "relative_intensity": 18, "raman_active": false, "kinetic_energy": "Se 63%, In 35%"}, {"frequency_cm-1": 178, "symmetry": "Eu (⊥ c)", "relative_intensity": 1, "raman_active": false, "kinetic_energy": "Se 68%, In 28%"}, {"frequency_cm-1": 201, "symmetry": "A2u (∥ c)", "relative_intensity": 30, "raman_active": false, "kinetic_energy": "Mn 41%, Se 41%", "motion": "stretches Mn–Se"}, {"frequency_cm-1": 206, "symmetry": "A1g", "relative_intensity": null, "raman_active": true, "kinetic_energy": "Se 88%", "motion": "stretches Mn–Se"}, {"frequency_cm-1": 212, "symmetry": "Eu (⊥ c)", "relative_intensity": 11, "raman_active": false, "kinetic_energy": "Mn 46%, Se 37%, Cr 16%", "motion": "stretches Mn–Se"}, {"frequency_cm-1": 217, "symmetry": "A2u (∥ c)", "relative_intensity": 0, "raman_active": false, "kinetic_energy": "Se 63%, Mn 21%", "motion": "stretches Mn–Se"}, {"frequency_cm-1": 221, "symmetry": "Eu (⊥ c)", "relative_intensity": 9, "raman_active": false, "kinetic_energy": "Cr 70%, Se 24%", "motion": "stretches Cr–Se"}, {"frequency_cm-1": 223, "symmetry": "Eg", "relative_intensity": null, "raman_active": true, "kinetic_energy": "Se 53%, Mn 47%", "motion": "stretches Mn–Se"}, {"frequency_cm-1": 227, "symmetry": "A1g", "relative_intensity": null, "raman_active": true, "kinetic_energy": "Se 65%, Mn 35%", "motion": "stretches Mn–Se"}, {"frequency_cm-1": 234, "symmetry": "A1u", "relative_intensity": null, "raman_active": false, "kinetic_energy": "Cr 75%, Se 25%", "motion": "stretches Cr–Se"}, {"frequency_cm-1": 251, "symmetry": "Eu (⊥ c)", "relative_intensity": 100, "raman_active": false, "kinetic_energy": "Cr 74%, Se 24%", "motion": "stretches Cr–Se"}, {"frequency_cm-1": 266, "symmetry": "A2u (∥ c)", "relative_intensity": 7, "raman_active": false, "kinetic_energy": "Cr 81%, Se 18%", "motion": "stretches Cr–Se"}, {"frequency_cm-1": 270, "symmetry": "Eu (⊥ c)", "relative_intensity": 9, "raman_active": false, "kinetic_energy": "Cr 78%, Se 20%", "motion": "stretches Cr–Se"}, {"frequency_cm-1": 274, "symmetry": "A2u (∥ c)", "relative_intensity": 9, "raman_active": false, "kinetic_energy": "Cr 84%", "motion": "stretches Cr–Se"}]}, "structure": {"cell": {"a": 7.613, "c": 18.903}, "sites": [["Mn", "6c", 0, 0, 0.3738], ["In", "3a", 0, 0, 0], ["Cr", "9d", 0.5, 0, 0.5], ["Se", "6c", 0, 0, 0.239], ["Se", "18h", 0.1578, 0.8422, 0.0922]], "relaxed_in": "r²SCAN", "starting_structure": "a calculated one, made by putting other elements into a structure from the Materials Project or the Crystallography Open Database and relaxing it with the learned potential PET-OMat"}, "ground_state": {"method": "r²SCAN", "program": "dft", "energy_above_hull_meV_per_atom": 19, "magnetic_order": "ferromagnetic"}, "notes_on_the_results": {"notes": ["The DFT code puts the error of ε∞ from its k-points at 0.12, or 1.4% of its mean, which is within the 5% that we allow. In our tests HSE06's electronic permittivity was 5% below the measured one in MnO, and 7 to 25% below PBEsol+U's in four oxides.", "The Born charges, as means over directions and each element's atoms, are 2.16 for Mn, 3.41 for In, 1.93 for Cr and −1.69 for Se. A line's dipole needn't follow from the mean Born charges, since their principal values run from 2.63 to 4.97 for In, from 1.10 to 2.94 for Cr and from −2.19 to −1.35 for Se.", "The remaining notes are on the crystal's structure and ground state.", "The gap depends on the magnetic order: on the k-points of the final runs in r²SCAN, an order with opposed spins at +2.7 meV per Mn or Cr atom has a gap about 0.5 eV wider than the given order's.", "Without a U, the gap in r²SCAN of a compound with moments on an open d shell can be several times too narrow."]}, "run_times": {"this_property": ["r²SCAN finite-difference Γ-point phonons with their ground state (14 atoms, 4×4×4 k-mesh, spin-polarised): 11 min on 4 vCPUs (Intel Xeon 6975P-C).", "r²SCAN single point with Berry-phase polarisation, 10 runs (14 atoms, 5×5×5 k-mesh, spin-polarised): 73 s to 3.6 min each on 16 vCPUs (AMD EPYC), summing to 22 min.", "r²SCAN single point with Berry-phase polarisation, 2 runs (14 atoms, 5×5×5 k-mesh, spin-polarised): 17 to 21 s each on one H100 GPU.", "HSE06 single point (14 atoms, 3×3×3 k-mesh, spin-polarised): 40 s on 16 vCPUs (AMD EPYC).", "HSE06 DFPT permittivity and Born charges with their ground state (14 atoms, 3×3×3 k-mesh, 6×6×6 k-mesh for the field's response in a reduced basis, 2×2×2 k-mesh for the exact exchange in that response, spin-polarised): 38 min on 32 vCPUs (AMD EPYC).", "Together these used 27 vCPU-hours and 37 s of an H100."]}}